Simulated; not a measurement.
{"formula": "Mg4TaPt5", "space_group": "P4/mmm", "property": "relaxed structure and formation energy", "method": {"name": "r²SCAN", "program": "our DFT code", "known_error": "On alloys and other crystals with few anions or none in our tests, it missed measured formation enthalpies by 0.05 eV per atom and volumes by 1.5% on average. Its competing phases and elements may have used any of our builds. Put on one zero, their energies agreed within 0.13 meV per atom in nine of ten, but about one magnetic run in fifty ended in another state."}, "notes": ["A learned potential took the relaxation's first steps, and DFT finished it. No distortion of lower symmetry was looked for, except any that an order of spins or orbitals brings, so the crystal may be unstable against one.", "The values with spin–orbit coupling rest on a further run, with no atom moved. All the others leave it out. In our tests on six compounds, our DFT code and VASP differed by 0.01 eV per atom on average in the coupling's effect on the formation energy.", "The hull is built from a list of measured and predicted phases of these elements, in the same method. Most of those were relaxed by a learned potential and then loosely by DFT, which in a few left the potential's cell as it was.", "In our tests the cohesive energies of 22 transition metals missed by 0.4 eV per atom on average, and a compound carries its elements' errors in proportion.", "The states at the Fermi level are averaged over about 0.1 eV.", "A label such as Mg1 counts that element's sites, in the structure's order.", "The formation energy is relative to hcp Mg, bcc Ta and fcc Pt.", "Our list of phases has no other structure of this formula, so none was compared."], "values": {"formation_energy_eV_per_atom": -0.856, "energy_above_hull_meV_per_atom": 11, "cohesive_energy_eV_per_atom": 5.18, "band_gap_eV": 0.0, "states_at_fermi_level_per_eV_per_atom": 0.34, "unenhanced_sommerfeld_coefficient_mJ_per_K2_per_mol_of_atoms": 0.79, "density_g_per_cm3": 13.33, "volume_Å3_per_atom": 15.62, "magnetic_order": "none", "formation_energy_with_spin_orbit_eV_per_atom": -0.825, "band_gap_with_spin_orbit_eV": 0.0, "states_at_fermi_level_with_spin_orbit_per_eV_per_atom": 0.34, "dimensions_of_bonding": 3, "is_polar": false, "nearest_neighbours_Å": {"Mg–Pt": 2.72, "Ta–Pt": 2.8}, "neighbours": {"Mg1": "8 Pt (4 at 2.72 and 4 at 2.81 Å) and 4 Mg at 2.92 Å [cuboctahedron]", "Mg2": "8 Pt (4 at 2.73 and 4 at 2.74 Å) and 4 Mg at 2.92 Å [cuboctahedron]", "Ta": "8 Pt at 2.80 Å and 4 Ta at 2.92 Å [cuboctahedron]", "Pt1": "8 Mg at 2.73 Å and 4 Pt at 2.92 Å [cuboctahedron]", "Pt2": "4 Ta at 2.80 Å, 4 Mg at 2.81 Å and 4 Pt at 2.92 Å [cuboctahedron]", "Pt3": "8 Mg (4 at 2.72 and 4 at 2.74 Å) and 4 Pt at 2.92 Å [cuboctahedron]"}, "shortest_distances_of_other_pairs_Å": {"Mg–Ta": 3.79}, "lowest_mixture_of_other_formulas": [{"formula": "MgPt", "space_group": "P4/mmm", "share_of_atoms": 0.6, "formation_energy_eV_per_atom": -0.912, "structure_is_by_analogy": true}, {"formula": "MgTaPt2", "space_group": "P4/mmm", "share_of_atoms": 0.4, "formation_energy_eV_per_atom": -0.8, "structure_is_from": "Alexandria"}], "energy_above_that_mixture_meV_per_atom": 11}, "structure": {"cell": {"a": 2.923, "c": 18.283}, "sites": [["Mg", "2g", 0, 0, 0.2071], ["Mg", "2g", 0, 0, 0.4021], ["Ta", "1a", 0, 0, 0], ["Pt", "1d", 0.5, 0.5, 0.5], ["Pt", "2h", 0.5, 0.5, 0.1033], ["Pt", "2h", 0.5, 0.5, 0.3041]], "relaxed_in": "r²SCAN", "before_relaxation": {"source": "a calculated one from the Alexandria database", "space_group": "P4/mmm", "cell": {"a": 2.952, "c": 18.369}, "sites": [["Mg", "2g", 0, 0, 0.2068], ["Mg", "2g", 0, 0, 0.4024], ["Ta", "1a", 0, 0, 0], ["Pt", "1d", 0.5, 0.5, 0.5], ["Pt", "2h", 0.5, 0.5, 0.1035], ["Pt", "2h", 0.5, 0.5, 0.304]]}}, "notes_on_the_results": {"notes": ["No lower state came from starting with parallel or opposed spins."]}, "run_times": {"relaxation_and_ground_state": ["The learned potential PET-MAD, first guess at the structure, which DFT may not use (10 atoms): 10 s on 4 vCPUs (AMD EPYC).", "Our DFT code, r²SCAN single point, 9 runs: from 10 s (10 atoms, 196 k-points, light settings) to 29 s (20 atoms, 98 k-points, spin-polarised, light settings) on 4 vCPUs (AMD EPYC), summing to 2.3 min.", "Our DFT code, r²SCAN single point, 3 runs (20 atoms, spin-polarised, light settings): from 9 s (121 k-points) to 16 s (98 k-points) on 16 vCPUs (AMD EPYC), summing to 37 s.", "Our DFT code, r²SCAN relaxation (10 atoms, 242 k-points, 5 steps): 21 s on 4 vCPUs (AMD EPYC).", "Our DFT code, r²SCAN relaxation (10 atoms, 576 k-points, 4 steps): 11 s on 16 vCPUs (AMD EPYC).", "Our DFT code, r²SCAN single point with band energies (10 atoms, 392 k-points, bands at 155 k-points): 8 s on 16 vCPUs (AMD EPYC).", "Our DFT code, r²SCAN single point with density of states (10 atoms, 162 k-points, 1,296-point k-mesh for the density of states): 23 s on 4 vCPUs (AMD EPYC).", "Our DFT code, r²SCAN+SOC single point with density of states (10 atoms, 162 k-points, 1,296-point k-mesh for the density of states): 25 s on 16 vCPUs (AMD EPYC).", "Together these used 34 vCPU-minutes."]}}